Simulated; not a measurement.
{"formula": "YbFe2P2", "space_group": "I4/mmm", "property": "magnetic ground state among collinear orders", "method": {"name": "r²SCAN", "program": "dft", "known_error": "On metals of V to Ni other than oxides and halides in our tests, it told rightly whether a magnet has a net moment or is an antiferromagnet in 82 of 96, made strong magnets' net moments 14% too large on average, and gave moments to 13 of 22 that have no magnetic order. Its competing phases and elements may have used any of our builds. Put on one zero, their energies agreed within 0.13 meV per atom in nine of ten, but about one magnetic run in fifty ended in another state."}, "notes": ["The moments are spins alone, and a site's is that within a sphere whose radius is about 0.4 of its atom's shortest bond.", "The values with spin–orbit coupling rest on a further run, with no atom moved and the spins started along c. All the others leave it out.", "r²SCAN binds trivalent Yb too weakly, by about 0.6 eV for each Yb atom beyond its usual error, and divalent YbCl₂ by 0.4, in our tests against measurement. It also puts Yb's filled 4f levels too high, which narrows the gap of a compound of divalent Yb or closes it.", "Plain r²SCAN's moments in the antiferromagnetic metals that we tested were about right where the measured ones are large, but 1 to 2 μB too high where those are about 2 μB or less. Plain r²SCAN also gives moments, small or large, to many metals that have no magnetic order.", "In square sheets of Fe in tetrahedra, r²SCAN gives moments that are too large, and often a gap. Real crystals with such sheets are mostly metals, with smaller moments or, as in FeSe and LiFeAs, no magnetic order."], "caution": "Some of these results are doubtful; see the notes after them.", "values": {"magnetic_order": "antiferromagnetic", "kind_of_order_is_decided_in_this_method": false, "net_moment_μB_per_formula_unit": 0.0, "site_moments_μB": {"Fe": [0.73, -0.73]}, "with_spin_orbit": {"sizes_of_spin_moments_μB": {"Fe": 0.69}}, "without_it_on_the_same_k_points": {"sizes_of_spin_moments_μB": {"Fe": 0.71}}, "list_of_orders": [{"order": "the ground state's order (spins opposed in all of the Fe–Fe pairs at 2.67 Å and none at 4.75 Å)", "energy_meV_per_magnetic_atom": -1.5}, {"order": "no moments", "energy_meV_per_magnetic_atom": 0}]}, "structure": {"cell": {"a": 3.79, "c": 9.518}, "sites": [["Yb", "2a", 0, 0, 0], ["Fe", "4d", 0, 0.5, 0.25], ["P", "4e", 0, 0, 0.366]], "relaxed_in": "r²SCAN", "starting_structure": "a calculated one from the Alexandria database"}, "ground_state": {"method": "r²SCAN", "program": "dft", "energy_above_hull_meV_per_atom": 0}, "notes_on_the_results": {"notes": ["By their coarse meshes of k-points, the list's energies can be several meV off.", "The magnetic order is undecided, since the lowest states are too close to rank with confidence. The values are for one of them. Spins are opposed in all of the Fe–Fe pairs at 2.68 Å and in none at 3.79 Å. The spins form alternating (100) layers, 1.9 Å apart. DFT often gives a metal weak moments that the real one lacks, so this one's may not be real.", "This is the lowest state found from 15 collinear starts. The list's distances and energies, per Fe, are from rougher runs with fewer k-points, on the structure relaxed from parallel spins. With the two compared states relaxed and with the full k-points, this state lies 1.5 meV per Fe below the state without moments.", "Spin–orbit coupling takes the ground state's density of states at the Fermi level from 0.59 to 0.95 per eV per atom. So large a change may come from a sharp peak, and is then unreliable."]}}